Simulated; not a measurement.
{"formula": "Rb4SrU3O12", "space_group": "Im-3m", "property": "refractive index and optical absorption", "method": {"name": "r²SCAN by independent particles, moved to HSE06's gap, without excitons, local fields, phonons or spin–orbit coupling", "program": "dft", "known_error": "In our tests on 54 crystals with direct gaps over 1.2 eV, it missed the refractive index measured below the gap by 3% on average, while Abbe numbers were about a quarter too high, and absorption near the edge was often only half the measured."}, "notes": ["With an empty 5f shell, the real absorption can begin far under HSE06's gap. UO₃'s begins about 1 eV under it (Wei et al., Chem. Sci. 16, 6744, 2025), and uranyl salts absorb from 2.5 eV (Skrodzki et al., Sci. Rep. 8, 11629, 2018), though our HSE06 gives UO₂F₂ a gap of 5.0 eV. If p, d or f levels of uranium form a band edge, spin–orbit coupling mixes them, which can brighten a weak or forbidden transition, though not one that parity forbids. r²SCAN misplaces the f levels of uranium, so the transitions from or to them are unreliable.", "The onsets share the error of HSE06's gap. In our three tests on gaps that end in an empty f level, HSE06 without spin–orbit coupling lay 0 to 1.1 eV above the measured optical gap.", "The remaining notes are on the crystal's structure and ground state.", "Where empty 5f levels set the gap, that in r²SCAN can be far narrower than a hybrid functional's, and we haven't tested it against measurement.", "With spin–orbit coupling a gap in r²SCAN is usually too narrow, so it needn't be nearer the real one than the gap without."], "caution": "Some of these results are doubtful; see the notes after them.", "values": {"refractive_index_at_long_wavelengths": 1.96, "electronic_permittivity": 3.85, "refractive_index_at_589_nm": 2.02, "abbe_number": 23, "onset_of_direct_absorption_at_1_per_μm_eV": 4.13, "onset_above_band_gap_eV": 0.23, "onset_of_direct_absorption_at_10_per_μm_eV": 4.26, "direct_absorption_at_589_nm_per_μm": 0, "efficiency_of_an_ideal_solar_cell_0.5_μm_thick_by_direct_absorption_percent": 0.0}, "structure": {"cell": {"a": 8.77}, "sites": [["Rb", "8c", 0.25, 0.25, 0.25], ["Sr", "2a", 0, 0, 0], ["U", "6b", 0, 0.5, 0.5], ["O", "12d", 0.25, 0, 0.5], ["O", "12e", 0.2801, 0, 0]], "relaxed_in": "r²SCAN", "starting_structure": "a calculated one from the Alexandria database"}, "ground_state": {"method": "r²SCAN", "program": "dft", "energy_above_hull_meV_per_atom": 0, "magnetic_order": "none"}, "notes_on_the_results": {"notes": ["Every transition is moved up by 1.55 eV, which makes the least direct gap 3.90 eV, as in HSE06. That is also its band gap. The calculated cell is nearly 4 copies of a smaller one, whose bands it folds together, so the least direct gap here may be an indirect gap of that smaller cell.", "The transition across r²SCAN's least direct gap, at Γ in this cell's folded zone, is forbidden or nearly so: its Kane energy 2|p|²/m is under 0.01 eV. The first transition at that point whose mean Kane energy is 1 eV or more lies 0.47 eV higher.", "Up to 11 eV, the mean ε₂, smoothed by 0.1 eV, has peaks of 3.3 at 4.9 eV, 4.2 at 7.1 eV, 3.5 at 8.1 eV and 2.8 at 9.3 eV.", "Spin–orbit coupling, which is left out, narrows the band gap by 0.75 eV, and may move the onsets by as much. A solar cell's efficiency could be far from this one."]}, "run_times": {"this_property": ["HSE06 single point with band energies (20 atoms, 3×3×3 k-mesh, bands at 3 k-points): 39 s on 16 vCPUs (AMD EPYC).", "r²SCAN single point with independent-particle optics (20 atoms, 4×4×4 k-mesh, 190 bands, k·p interpolation between the k-points): 1.7 min on 4 vCPUs (Intel Xeon).", "r²SCAN single point with independent-particle optics (20 atoms, 4×4×4 k-mesh, 1 k-point for the optics, 72 empty bands): 23 s on 4 vCPUs (Intel Xeon).", "Together these used 19 vCPU-minutes."]}}